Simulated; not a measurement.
{"material": "amorphous SiO₂/largely crystalline HfO₂ with an oxide layer of 75% Ca and 25% In", "family": "dipole layers between amorphous silica and largely crystalline hafnia", "design": {"dopant": "In", "codopant": "Ca", "share": 75}, "added_cations_1e14_per_cm2": {"Ca": 5.44, "In": 1.81}, "method": "Learned potentials made this structure. NEP89 quenched the two films, and PET-MAD relaxed them, and then, with every mass set to 25 u, melted the middle of the stack at 5000 K, held it at 3200 K for 4.5 ps, cooled it to 1400 K in 9 ps and then to 100 K, and relaxed it. r²SCAN at 500 eV (PAW, Γ point, dipole correction) then relaxed it for up to 12 steps, towards 0.12 eV/Å. Atoms tagged 0 stayed where the potentials put them, and those tagged 2 moved as one body. The undoped stacks' and crystalline oxides' values were calculated beforehand in the DFT code, with the same PAW files. A threshold shift is the vacuum step of a blank, which is the same stack with a layer of HfO₂, less this stack's.", "check_against_measurements": "This method missed its check: for six elements, differences between mean shifts were 0.32 V off, where 0.25 was allowed and predicting no change gives 0.44. That supports a large change's direction, and not its size. The other quantities are unchecked. No measured shift was compared for Ca. No measured shift was compared for In.", "limits": "There is no silicon channel, gate metal or fixed charge, and the layer was put at the interface by hand. The potentials have no explicit long-range electrostatics. PET-MAD's energies favour large dipoles more than r²SCAN's do, so it probably exaggerates differences between layers. The slab's free faces can set its gap. The melt's height is fixed by an assumed volume for each oxide, which the added thickness mostly repeats.", "note": "This is one small glass. Its step scatters from glass to glass by 0.6 to 1.2 V, depending on the layer, so only the mean of many is a prediction. A state's shares are as the DFT code divides it among the atoms, and another division would give other shares.", "zero_of_the_shifts": "The blank only adds HfO₂ to HfO₂, which should shift nothing, yet its vacuum step lies 0.26 ± 0.05 V from that of the stack with no layer, for an unknown cause. So the zero of these shifts is unsure by about that much, and those from the blank were mostly more negative than the measured ones.", "threshold_shift_of_all_cells_V": {"mean": -0.703, "standard_error": 0.071, "cells": 127, "mean_from_the_stack_with_no_layer": -0.442}, "r2SCAN": {"vacuum_step_hafnia_less_silica_eV": -1.752, "slab_gap_eV": 3.682, "highest_filled_state_shares": {"O": 0.93, "Si": 0.01, "Hf": 0.0, "Ca": 0.04, "In": 0.02}, "lowest_empty_state_shares": {"O": 0.39, "Si": 0.0, "Hf": 0.61, "Ca": 0.0, "In": 0.0}, "threshold_shift_V": 0.462, "largest_force_left_eV_per_angstrom": 0.072, "dopants": {"Ca": {"effective_coordination_number": 4.9, "oxygen_bond_angstrom": 2.325, "share_of_its_oxygens_on_Si": 0.64, "share_of_its_oxygens_on_Hf": 0.56}, "In": {"effective_coordination_number": 3.93, "oxygen_bond_angstrom": 2.033, "share_of_its_oxygens_on_Si": 0.71, "share_of_its_oxygens_on_Hf": 0.14}}, "Si_O_Si_bridges": 40, "oxygens_on_one_Si": 16, "O_O_bonds": 0}, "structure_from_the_learned_potentials": {"cell_angstrom": [10.5, 10.5, 29.0], "elements": "O Si O Si O O O Si Si Si Si O O O O O O O Si O O O O O O O O Si Si O O O Si Si Si Si O O O O O Si O Si Si O O Si O O O Si Si Si O O Si O O O O O O O O O O Si Si O O Si O O O Hf Hf O O O O Hf Hf O O Hf O O O Hf Hf O Hf O O O O O O Hf Hf Hf O Hf Hf O O O O O O O O O Hf Hf Hf O O O O Hf Hf O O O Hf O O Hf O Hf Hf O Hf O O O O Hf O O O O O Ca In Ca Ca Ca O Ca O Ca In O O O O O O", "tags": "00011100100010000111001100100010110000110000111000011111110011111011111012211122112222122111112111222211121111111112222122222211112121212212222211111111111111111", "positions_angstrom": [[5.39, 8.342, 5.99], [2.246, 3.444, 6.074], [2.34, 6.485, 8.058], [3.624, 9.018, 10.977], [9.049, 5.466, 10.75], [5.963, 0.866, 14.9], [1.194, 2.421, 5.356], [0.856, 8.887, 6.572], [7.75, 4.605, 10.267], [4.861, 2.137, 6.688], [2.404, 6.354, 6.429], [0.125, 1.775, 7.681], [9.642, 9.174, 10.689], [1.341, 10.381, 6.135], [5.27, 7.155, 8.306], [6.27, 3.005, 6.7], [5.158, 4.375, 8.549], [3.611, 2.897, 10.544], [9.861, 9.038, 12.33], [4.642, 10.231, 16.861], [3.773, 2.955, 5.781], [7.704, 4.504, 8.584], [8.513, 8.621, 13.199], [3.543, 8.459, 12.493], [3.962, 6.274, 6.06], [1.108, 8.76, 8.17], [2.54, 8.094, 10.213], [6.443, 4.4, 7.553], [5.823, 9.786, 6.604], [7.312, 9.922, 6.015], [3.374, 7.469, 14.824], [1.628, 7.661, 5.834], [4.199, 8.572, 14.024], [7.22, 1.885, 11.028], [0.986, 2.712, 8.661], [5.941, 8.342, 9.161], [6.418, 5.698, 6.561], [5.719, 9.681, 8.232], [1.517, 1.673, 9.776], [3.416, 0.103, 10.785], [4.353, 1.982, 8.24], [0.433, 1.247, 6.178], [5.031, 0.62, 6.13], [8.786, 10.09, 6.568], [0.038, 9.471, 16.888], [5.134, 8.537, 10.555], [3.6, 1.871, 15.653], [1.553, 7.498, 9.072], [9.752, 8.802, 6.305], [9.444, 0.815, 5.716], [1.853, 4.984, 5.739], [2.673, 1.569, 10.902], [0.084, 5.151, 10.381], [4.478, 0.557, 15.477], [8.814, 7.368, 19.438], [0.257, 7.739, 12.8], [6.963, 1.937, 14.151], [6.711, 1.793, 12.564], [0.121, 3.906, 9.309], [8.699, 10.322, 8.183], [7.499, 8.383, 9.605], [6.518, 5.318, 10.957], [3.74, 10.078, 14.435], [0.446, 6.596, 9.734], [0.04, 10.396, 12.816], [2.088, 3.343, 7.673], [1.028, 4.921, 11.658], [8.464, 9.743, 9.71], [4.761, 3.014, 9.401], [6.028, 2.294, 10.057], [5.787, 8.37, 13.989], [5.295, 6.881, 6.704], [1.577, 9.019, 17.396], [7.862, 0.579, 23.64], [7.534, 9.329, 21.826], [5.542, 5.953, 19.202], [10.127, 5.939, 19.55], [9.274, 5.855, 16.233], [10.303, 0.584, 23.589], [5.006, 9.335, 21.63], [3.742, 5.287, 19.193], [0.298, 4.451, 16.225], [1.172, 4.079, 22.115], [2.611, 4.077, 23.641], [5.052, 7.583, 23.588], [9.008, 5.829, 23.215], [6.214, 0.198, 19.917], [7.862, 4.079, 23.644], [2.285, 2.329, 21.827], [10.262, 2.42, 19.49], [7.564, 4.923, 15.771], [2.468, 4.525, 16.532], [7.459, 3.236, 18.429], [3.496, 10.212, 19.265], [2.612, 0.578, 23.641], [6.592, 3.429, 14.699], [6.291, 7.785, 19.914], [8.536, 1.633, 19.039], [7.534, 2.33, 21.828], [3.757, 5.828, 23.216], [3.758, 9.327, 23.215], [6.422, 4.08, 22.116], [2.096, 1.738, 12.382], [9.662, 7.041, 14.473], [8.124, 9.186, 19.405], [2.284, 9.329, 21.827], [0.995, 4.124, 20.072], [4.533, 7.436, 17.984], [8.574, 3.481, 16.674], [9.073, 4.219, 19.344], [0.471, 3.104, 14.628], [6.368, 4.191, 19.955], [0.669, 2.891, 17.723], [3.089, 2.408, 18.849], [4.701, 1.609, 19.607], [1.171, 0.579, 22.116], [9.008, 2.329, 23.217], [10.303, 4.084, 23.585], [10.257, 2.336, 21.631], [3.371, 4.724, 13.558], [7.863, 7.579, 23.641], [1.172, 7.579, 22.113], [9.007, 9.329, 23.216], [2.612, 7.577, 23.639], [10.256, 9.338, 21.629], [10.256, 5.838, 21.63], [5.198, 9.184, 18.501], [0.318, 0.388, 16.175], [7.132, 9.231, 17.748], [2.318, 4.2, 18.519], [2.284, 5.827, 21.827], [1.573, 9.384, 19.428], [6.422, 7.579, 22.115], [0.953, 0.711, 19.949], [6.421, 0.578, 22.115], [5.754, 2.245, 18.138], [7.535, 5.828, 21.829], [10.303, 7.584, 23.586], [1.143, 7.548, 20.004], [3.757, 2.328, 23.217], [5.007, 2.334, 21.633], [5.052, 4.083, 23.588], [5.053, 0.58, 23.587], [5.006, 5.837, 21.631], [7.776, 0.435, 10.567], [4.281, 3.939, 15.3], [10.364, 1.182, 14.303], [6.858, 7.086, 12.286], [2.197, 1.176, 17.195], [2.605, 6.946, 16.76], [9.691, 8.562, 15.855], [2.214, 6.572, 13.001], [9.94, 9.6, 18.42], [7.404, 9.497, 15.138], [1.82, 3.606, 13.055], [7.924, 6.086, 14.112], [0.808, 5.705, 17.94], [8.242, 3.113, 10.855], [6.419, 5.144, 17.413], [8.337, 1.22, 14.567], [0.783, 5.885, 14.77]]}, "structure_after_r2SCAN": {"cell_angstrom": [10.5, 10.5, 29.0], "elements": "O Si O Si O O O Si Si Si Si O O O O O O O Si O O O O O O O O Si Si O O O Si Si Si Si O O O O O Si O Si Si O O Si O O O Si Si Si O O Si O O O O O O O O O O Si Si O O Si O O O Hf Hf O O O O Hf Hf O O Hf O O O Hf Hf O Hf O O O O O O Hf Hf Hf O Hf Hf O O O O O O O O O Hf Hf Hf O O O O Hf Hf O O O Hf O O Hf O Hf Hf O Hf O O O O Hf O O O O O Ca In Ca Ca Ca O Ca O Ca In O O O O O O", "tags": "00011100100010000111001100100010110000110000111000011111110011111011111012211122112222122111112111222211121111111112222122222211112121212212222211111111111111111", "positions_angstrom": [[5.39, 8.342, 5.99], [2.246, 3.444, 6.074], [2.34, 6.485, 8.058], [3.628, 9.045, 10.943], [9.056, 5.465, 10.751], [6.064, 0.958, 14.847], [1.194, 2.421, 5.356], [0.856, 8.887, 6.572], [7.765, 4.596, 10.259], [4.861, 2.137, 6.688], [2.404, 6.354, 6.429], [0.125, 1.775, 7.681], [9.706, 9.166, 10.557], [1.341, 10.381, 6.135], [5.27, 7.155, 8.306], [6.27, 3.005, 6.7], [5.158, 4.375, 8.549], [3.652, 2.897, 10.554], [9.932, 9.127, 12.19], [4.629, 10.511, 16.824], [3.773, 2.955, 5.781], [7.704, 4.504, 8.584], [8.593, 8.675, 13.047], [3.567, 8.548, 12.468], [3.962, 6.274, 6.06], [1.108, 8.76, 8.17], [2.541, 8.092, 10.218], [6.443, 4.4, 7.553], [5.823, 9.786, 6.604], [7.312, 9.922, 6.015], [3.52, 7.47, 14.732], [1.628, 7.661, 5.834], [4.296, 8.627, 13.962], [7.24, 1.88, 10.976], [0.986, 2.712, 8.661], [5.941, 8.342, 9.161], [6.418, 5.698, 6.561], [5.719, 9.681, 8.232], [1.531, 1.696, 9.784], [3.437, 0.123, 10.726], [4.353, 1.982, 8.24], [0.433, 1.247, 6.178], [5.031, 0.62, 6.13], [8.786, 10.09, 6.568], [0.11, 9.624, 16.68], [5.133, 8.542, 10.542], [3.667, 2.028, 15.403], [1.553, 7.498, 9.072], [9.752, 8.802, 6.305], [9.444, 0.815, 5.716], [1.853, 4.984, 5.739], [2.696, 1.579, 10.891], [0.09, 5.166, 10.356], [4.55, 0.702, 15.357], [8.892, 7.523, 19.188], [0.387, 7.898, 12.696], [7.023, 2.026, 14.043], [6.665, 1.816, 12.484], [0.121, 3.906, 9.309], [8.699, 10.322, 8.183], [7.495, 8.376, 9.619], [6.526, 5.303, 10.937], [3.837, 10.122, 14.405], [0.416, 6.612, 9.697], [0.002, 10.553, 12.577], [2.088, 3.343, 7.673], [1.076, 4.962, 11.601], [8.469, 9.738, 9.684], [4.782, 3.01, 9.391], [6.075, 2.286, 9.979], [5.883, 8.452, 13.882], [5.295, 6.881, 6.704], [1.639, 9.165, 17.195], [7.945, 0.733, 23.408], [7.617, 9.483, 21.594], [5.609, 6.099, 18.98], [10.203, 6.103, 19.322], [9.316, 6.033, 16.06], [10.386, 0.738, 23.357], [5.088, 9.489, 21.398], [3.813, 5.428, 18.93], [0.323, 4.581, 16.029], [1.254, 4.233, 21.883], [2.694, 4.232, 23.41], [5.135, 7.738, 23.356], [9.09, 5.983, 22.983], [6.302, 0.353, 19.687], [7.945, 4.233, 23.412], [2.367, 2.483, 21.595], [10.337, 2.573, 19.274], [7.631, 5.072, 15.562], [2.523, 4.64, 16.316], [7.563, 3.405, 18.207], [3.54, 10.337, 19.13], [2.695, 0.732, 23.409], [6.669, 3.529, 14.556], [6.373, 7.934, 19.699], [8.605, 1.802, 18.812], [7.617, 2.484, 21.596], [3.839, 5.982, 22.984], [3.84, 9.482, 22.983], [6.504, 4.234, 21.884], [2.141, 1.751, 12.384], [9.726, 7.154, 14.3], [8.175, 9.338, 19.153], [2.367, 9.483, 21.595], [1.081, 4.27, 19.846], [4.602, 7.595, 17.799], [8.69, 3.652, 16.456], [9.147, 4.382, 19.142], [0.531, 3.238, 14.459], [6.437, 4.332, 19.73], [0.746, 3.016, 17.518], [3.183, 2.533, 18.603], [4.811, 1.784, 19.353], [1.253, 0.733, 21.884], [9.091, 2.484, 22.985], [10.386, 4.238, 23.354], [10.34, 2.49, 21.399], [3.515, 4.824, 13.349], [7.945, 7.733, 23.409], [1.254, 7.733, 21.881], [9.09, 9.483, 22.984], [2.694, 7.732, 23.407], [10.338, 9.492, 21.398], [10.338, 5.992, 21.398], [5.234, 9.33, 18.366], [0.394, 0.532, 15.959], [7.154, 9.374, 17.518], [2.391, 4.314, 18.284], [2.367, 5.982, 21.595], [1.63, 9.542, 19.224], [6.504, 7.733, 21.883], [1.015, 0.874, 19.724], [6.504, 0.732, 21.883], [5.854, 2.434, 17.895], [7.617, 5.982, 21.597], [10.386, 7.738, 23.354], [1.222, 7.691, 19.777], [3.84, 2.482, 22.985], [5.089, 2.489, 21.401], [5.135, 4.237, 23.356], [5.135, 0.735, 23.355], [5.088, 5.992, 21.4], [7.795, 0.414, 10.569], [4.375, 4.121, 15.142], [10.46, 1.324, 14.081], [6.923, 7.143, 12.146], [2.273, 1.303, 16.961], [2.668, 7.061, 16.65], [9.763, 8.702, 15.667], [2.289, 6.645, 12.865], [9.985, 9.768, 18.196], [7.515, 9.617, 14.986], [1.963, 3.675, 12.962], [8.009, 6.166, 13.905], [0.876, 5.83, 17.722], [8.271, 3.103, 10.831], [6.485, 5.312, 17.203], [8.426, 1.341, 14.402], [0.83, 5.982, 14.578]]}, "run_times": ["melt and quench of 2 cells with the learned potential PET-MAD, 64 runs (161 atoms): 2,178 to 7,550 s each on 4 vCPUs (AMD EPYC, Intel Xeon).", "r²SCAN relaxation, 127 runs (161 atoms): 115 to 838 s each on 16 vCPUs (AMD EPYC, Intel Xeon).", "HSE06 single point, 4 runs (161 atoms): 594 to 730 s each on 16 vCPUs (AMD EPYC)."]}